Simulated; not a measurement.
{"formula": "BaSrNF", "space_group": "R3m", "property": "relaxed structure and formation energy", "method": {"name": "r²SCAN", "program": "dft", "known_error": "On compounds other than oxides and halides in our tests, it missed measured formation enthalpies by 0.06 eV per atom and volumes by 1.6% on average. Its competing phases and elements may have used any of our builds. Put on one zero, their energies agreed within 0.13 meV per atom in nine of ten, but about one magnetic run in fifty ended in another state."}, "notes": ["A learned potential took the relaxation's first steps, and DFT finished it. No distortion of lower symmetry was looked for, except any that an order of spins or orbitals brings, so the crystal may be unstable against one.", "The hull is built from a list of measured and predicted phases of these elements, in the same method. Most of those were relaxed by a learned potential and then loosely by DFT, which in a few left the potential's cell as it was.", "The formation energy is relative to bcc Ba, fcc Sr (ferromagnetic in r²SCAN, unlike the real metal; the moments lower that metal by about 8 meV per Sr atom), N₂ molecules and F₂ molecules.", "Our list of phases has no other structure of this formula, so none was compared.", "The gap in r²SCAN is typically 20 to 30% too narrow, by our tests."], "structure": {"cell": {"a": 3.795, "c": 19.904}, "sites": [["Ba", "3a", 0, 0, 0], ["Sr", "3a", 0, 0, 0.1864], ["N", "3a", 0, 0, 0.5921], ["F", "3a", 0, 0, 0.776]], "relaxed_in": "r²SCAN", "before_relaxation": {"source": "a calculated one from the Alexandria database", "space_group": "R3m", "cell": {"a": 3.838, "c": 20.287}, "sites": [["Ba", "3a", 0, 0, 0], ["Sr", "3a", 0, 0, 0.1879], ["N", "3a", 0, 0, 0.5924], ["F", "3a", 0, 0, 0.7776]]}}, "values": {"formation_energy_eV_per_atom": -2.003, "energy_above_hull_meV_per_atom": 16, "cohesive_energy_eV_per_atom": 4.38, "band_gap_eV": 2.24, "gap_is_direct": false, "least_direct_gap_eV": 2.3, "density_g_per_cm3": 5.18, "volume_Å3_per_atom": 20.68, "magnetic_order": "none", "dimensions_of_bonding": 3, "is_polar": true, "nearest_neighbours_Å": {"Sr–N": 2.62, "Ba–N": 2.65, "Sr–F": 2.68}, "neighbours": {"Ba": "3 N at 2.65 Å and 3 F at 3.09 Å [BaN₃F₃ trigonal prism]", "Sr": "3 N at 2.62 Å and 3 F at 2.68 Å [SrN₃F₃ octahedron]", "N": "3 Sr at 2.62 Å and 3 Ba at 2.65 Å", "F": "3 Sr at 2.68 Å and 3 Ba at 3.09 Å"}, "shortest_distances_of_other_pairs_Å": {"Ba–Sr": 3.65, "Ba–Ba": 3.79, "Sr–Sr": 3.79}, "lowest_mixture_of_other_formulas": [{"formula": "Ba2NF", "space_group": "R-3m", "share_of_atoms": 0.5, "formation_energy_eV_per_atom": -1.965, "structure_is_from": "the Materials Project"}, {"formula": "Sr2NF", "space_group": "R-3m", "share_of_atoms": 0.5, "formation_energy_eV_per_atom": -2.072, "structure_is_by_analogy": true}], "energy_above_that_mixture_meV_per_atom": 16}, "notes_on_the_results": {"notes": ["Through its 3 N and 3 F, Ba shares a face with 1 Sr, edges with 6 Ba and 3 Sr, and corners with 9 Sr. Through its 3 N and 3 F, Sr shares a face with 1 Ba, edges with 3 Ba and 6 Sr, and corners with 9 Ba.", "No moments survive from a start with parallel spins.", "The band gap is indirect, from the zone-boundary point k = (0, 0.5, 1) to Γ. The least direct gap lies at the zone-boundary point k = (0, 0.5, 1). Here k is in the reciprocal axes of the conventional cell."]}, "run_times": {"relaxation_and_ground_state": ["The learned potential PET-MAD, first guess at the structure, which DFT may not use (4 atoms): 8 s on 4 vCPUs (Intel Xeon).", "r²SCAN single point, 2 runs (4 atoms): 5 s (108 k-points, spin-polarised) and 8 s (500 k-points) on 4 vCPUs (AMD EPYC).", "r²SCAN relaxation (4 atoms, 108 k-points, 5 steps): 8 s on 4 vCPUs (AMD EPYC).", "r²SCAN single point with band energies, 3 runs (4 atoms, 108 k-points): from 6 s (bands at 28 k-points) to 8 s (bands at 88 k-points) on 4 vCPUs (AMD EPYC), summing to 20 s.", "Together these used 3.3 vCPU-minutes."]}}